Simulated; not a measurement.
{"property": "migration barrier of a dopant or an impurity", "host": "TiO2", "host_structure": "anatase", "guest": "Na", "defect": "interstitial Na", "charge": 1, "unpaired_electrons": 0, "choice_of_charge": "Only this charge was tried. It needn't be the stable one at a given Fermi level.", "definition": "The highest point of the lowest path that was found on which the guest can travel without end in at least one direction, counted from the defect's lowest form (a form is a relaxed local minimum), at a fixed charge and spin. As for diffusion in equilibrium, the path needn't pass through that form, though a guest that starts there has to get out of it first. The guest may take a host atom's site while that atom stays beside it (within 3.3 Å for the lowest form, unless the path has a lower one, and about 4.7 Å on the way, or 0.3 Å more in the larger cell). It leaves out the energy to form the defect, and any trapping at others.", "method": "Plane-wave PAW DFT in our DFT code, on the host's r²SCAN lattice, with the supercell fixed and all atoms free. Forms were relaxed from many starts and joined by climbing-image elastic bands, in r²SCAN at 420 eV, in 96 sites with one mean-value k-point. The search then went on from its low forms and hops in 216 sites with one mean-value k-point. In all it took 49 relaxations and 25 bands in r²SCAN. r²SCAN's barrier is from single points on the deciding structures, at 520 eV with 2×2×2 k-points. HSE06's adds to each of those the change from r²SCAN to HSE06 in the 96-site cell, where both relaxed the forms and the bands. HSE06 had no search of its own. The barrier has no spin polarisation. Single points at 420 eV, with the searches' k-points, then tested the lowest form and the highest saddle against r²SCAN's triplet and, if that lay under 2.5 eV above, against a start with opposite spins. Warnings about magnetism can come from those. A charged cell has a uniform background, and no correction, which would nearly cancel in a barrier. There is no zero-point, thermal, spin–orbit or added dispersion term.", "known_errors": "Against measured barriers of interstitials, r²SCAN missed 13 in covalent semiconductors, mostly silicon, by 0.11 eV on average (at worst 0.75 too low); 5 of H, Li and He in TiO₂, SnO₂ and In₂O₃ by 0.42 eV on average (at worst 1.15 too low); and 10 loosely measured ones, most in nitrides, by 0.43 eV on average (at worst 1.15 too low). HSE06 did about as well. None was of a halogen or in HfO₂, ZrO₂ or Al₂O₃, and a measured barrier can include trapping or be along a harder direction. The search can miss a lower form or path. A second one, with other random starts and twice the effort, moved 3 of 97 barriers by over 0.1 eV. VASP, on the same structures, came within 0.02 eV of 18 r²SCAN barriers of closed-shell defects in hosts with a gap, on average, and 0.11 at worst.", "migration_barrier_eV": {"r2SCAN": 0.51, "HSE06": 0.49}, "r2SCAN_barrier_is_for_travel": "in all three dimensions", "directions": {"about": "These are r²SCAN's as relaxed, and those by extent count from form A. Directions and planes are in the conventional cell, and stand for their equivalents, which together may span more dimensions than one path does. All but the lowest had a lighter search, and so are upper bounds.", "r2SCAN_barriers_by_extent_of_travel_eV": {"in all three dimensions": 0.51}}, "path": {"about": "Structures and energies here are r²SCAN's as relaxed, before the final single points, and energies count from form A. A letter stands for all of a form's copies by symmetry, and a hop may be taken either way. Up to five of the lowest forms are listed, with those on the path. Other atoms than those named may lie well off their sites.", "forms": {"A": {"r2SCAN_energy_eV": 0.0, "is": "Na between the sites. Nearest to the guest are 5 O at 2.07 to 2.21 Å."}}, "hops": [{"hop": 1, "between": ["A", "A"], "largest_moves": "Na by 2.2 Å", "r2SCAN_energies_along_it_eV": [0.0, 0.27, 0.51, 0.41, 0.11, 0.0], "is_the_highest": true}], "a_sequence_of_hops_that_repeats": [1], "at_the_highest_saddle": "Nearest to the guest are 2 O at 2.03 Å and 4 O at 2.23 Å."}, "r2SCAN_as_relaxed_by_sites_in_the_supercell_eV": {"96": 0.52, "216": 0.51, "96, for the larger cell's form and saddle": 0.52}, "structures": {"about": "The cells are the host's r²SCAN ones. The atoms are those within 4.5 Å of the guest, in Å from it, as r²SCAN relaxed them. The saddle needn't lie beside the lowest form.", "space_group": "I4_1/amd (141)", "conventional_cell_ang": [[3.778, 0.0, 0.0], [0.0, 3.778, 0.0], [0.0, 0.0, 9.583]], "supercell_ang": [[0.0, 11.334, -9.583], [-11.334, 0.0, -9.583], [-11.334, 0.0, 9.583]], "lowest_form": ["Na 0.00 0.00 0.00", "O -2.07 0.00 -0.19", "O 2.07 0.00 -0.19", "O 0.00 1.88 -0.98", "O 0.00 -1.89 -0.98", "O 0.00 0.00 2.21", "Ti 2.02 0.00 1.87", "Ti -2.02 0.00 1.87", "Ti -1.99 -1.94 -0.61", "Ti 1.99 1.94 -0.60", "Ti 1.99 -1.94 -0.60", "Ti -1.99 1.94 -0.61", "O -1.88 1.87 1.39", "O 1.88 1.87 1.39", "O -1.88 -1.88 1.40", "O 1.88 -1.88 1.40", "O 0.00 0.00 -3.34", "Ti 0.00 1.91 -2.94", "Ti 0.00 -1.91 -2.94", "O -1.91 1.90 -2.56", "O 1.91 1.90 -2.56", "O 1.91 -1.90 -2.56", "O -1.91 -1.90 -2.56", "Ti 0.00 0.00 4.14", "O -1.91 3.78 -0.17", "O 1.91 3.78 -0.17", "O -1.91 -3.78 -0.17", "O 1.91 -3.78 -0.17", "O -1.92 0.00 3.80", "O 1.92 0.00 3.80", "O 0.00 3.77 2.22", "O 0.00 -3.77 2.22", "O -3.82 1.94 -1.00", "O 3.82 1.94 -1.00", "O -3.82 -1.95 -1.00", "O 3.82 -1.94 -1.00", "O -3.83 0.00 2.23", "O 3.83 0.00 2.23"], "highest_saddle": ["Na 0.00 0.00 0.00", "O 0.00 -1.10 1.71", "O 0.00 1.10 -1.71", "O -1.87 -0.91 -0.79", "O 1.87 -0.91 -0.79", "O -1.87 0.92 0.79", "O 1.87 0.92 0.79", "Ti -2.05 -1.00 1.30", "Ti -2.05 1.00 -1.30", "Ti 2.05 1.00 -1.30", "Ti 2.05 -1.00 1.30", "O 0.00 -2.79 -1.59", "O 0.00 2.79 1.59", "O -1.97 -2.82 0.79", "O 1.97 -2.82 0.79", "O -1.97 2.82 -0.79", "O 1.97 2.82 -0.79", "Ti 1.90 -2.79 -1.21", "Ti -1.90 -2.79 -1.21", "Ti 1.90 2.79 1.21", "Ti -1.90 2.79 1.21", "Ti 0.00 0.97 -3.57", "Ti 0.00 -0.97 3.57", "O -1.94 0.95 -3.22", "O 1.94 0.95 -3.22", "O 1.94 -0.95 3.22", "O -1.94 -0.95 3.22", "O 0.00 -0.92 -3.99", "O 0.00 0.93 3.99", "O -3.84 -0.93 1.62", "O 3.84 0.93 -1.62", "O 3.84 -0.93 1.62", "O -3.84 0.93 -1.62"]}, "warnings_in_any_run_including_those_set_aside": {"cutoff_below_recommended": "The cutoff of 420 eV is below the recommended 500 eV.", "lost_moment": "An atom or the cell lost its initial magnetic moment."}, "run_times": ["a first look at one charge, with several r²SCAN relaxations side by side, in our DFT code (97 atoms): 175 s on 16 vCPUs (AMD EPYC).", "a stretch of the search, which is many r²SCAN relaxations and elastic bands, in our DFT code, 2 runs (97 to 217 atoms): 1,006 to 1,947 s each on 16 vCPUs (AMD EPYC).", "r²SCAN single point, in our DFT code, 2 runs (97 atoms): 22 to 26 s each on 16 vCPUs (AMD EPYC).", "r²SCAN single point, at the higher cutoff and on the finer mesh, in our DFT code, 2 runs (217 atoms): 214 to 223 s each on 16 vCPUs (AMD EPYC).", "relaxations in r²SCAN and then in HSE06, in our DFT code (97 atoms): 107 s on 16 vCPUs (AMD EPYC).", "elastic bands in r²SCAN and then in HSE06, with their ends' relaxations, in our DFT code (97 atoms): 413 s on 16 vCPUs (AMD EPYC).", "HSE06 single point, in our DFT code (97 atoms): 81 s on 16 vCPUs (AMD EPYC).", "r²SCAN single points that test a closed shell against spin-polarised states, in our DFT code, 3 runs (97 to 217 atoms): 50 to 247 s each on 16 vCPUs (AMD EPYC)."]}